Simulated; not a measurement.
{"formula": "BaCeI4", "space_group": "C2/c", "property": "band gap", "method": {"name": "HSE06, without phonons or spin–orbit coupling", "program": "dft", "known_error": "We have no test on such magnets, and in our tests on 44 magnetic insulators of 3d metals HSE06 missed the measured gap by 0.7 eV on average."}, "notes": ["Whether the gap is direct is judged in the zone of the magnetic cell, which is twice as large as the crystal's primitive cell and folds its bands.", "Spin–orbit coupling, which is left out, may narrow this gap.", "In our tests on 207 iodides, it took 0.2 eV off the gap in the median, and up to 0.5.", "HSE06 with spin–orbit coupling isn't set up here for magnets.", "The remaining notes are on the crystal's structure and ground state.", "r²SCAN+U can choose the wrong magnetic order, or give one to a crystal that really has none."], "caution": "Some of these results are doubtful; see the notes after them.", "values": {"band_gap_eV": 0.83, "gap_type": "indirect", "least_direct_gap_eV": 0.88, "band_gap_with_spin_orbit_eV": null, "sizes_of_the_largest_moments_within_atomic_spheres_μB": {"Ce": 1.05}}, "structure": {"cell": {"a": 10.498, "b": 15.265, "c": 7.547, "beta": 122.84}, "sites": [["Ba", "4e", 0, 0.1353, 0.25], ["Ce", "4e", 0, 0.5002, 0.25], ["I", "8f", 0.1164, 0.3256, 0.5849], ["I", "8f", 0.2022, 0.0622, 0.7758]], "relaxed_in": "r²SCAN+U (U = 1 eV on Ce)", "starting_structure": "a measured one from the Crystallography Open Database"}, "ground_state": {"method": "r²SCAN+U", "program": "dft", "energy_above_hull_meV_per_atom": 0, "band_gap_eV": 0.0, "band_gap_with_spin_orbit_eV": 0.0, "magnetic_order": "antiferromagnetic", "kind_of_order_is_decided_in_this_method": false}, "notes_on_the_results": {"notes": ["HSE06's state is the lower of two that were found with the d or f orbitals filled differently, by 1 meV per atom.", "The structure was relaxed as a metal's, since r²SCAN+U leaves it no gap.", "The remaining notes are on the crystal's structure and ground state.", "Its volume ends 6% larger than in the measured structure from which it began, which is beyond the usual error.", "The magnetic order is undecided, since the lowest states are too close to rank with confidence.", "An order of the f orbitals shifts atoms by up to 0.01 Å, which is averaged out in the structure that is given.", "The crystal comes out as a metal with its U, which suits insulators: a U favours moments, and an order of charges or orbitals that would open a gap can be missed."]}, "run_times": {"this_property": ["HSE06 single point with band energies, 5 runs (24 atoms, 6 k-points, spin-polarised): from 82 min to 1.8 h (both of those: bands at 9 k-points) on 32 vCPUs (AMD EPYC), summing to 8.2 h.", "PBEsol+U single point, with its SCF unconverged (24 atoms, 4 k-points, spin-polarised): 14 min on 4 vCPUs (AMD EPYC).", "PBEsol+U single point (24 atoms, 4 k-points, spin-polarised): 5.3 min on 4 vCPUs (AMD EPYC).", "PBEsol+U single point (24 atoms, 4 k-points, spin-polarised): 7.5 min on 16 vCPUs (AMD EPYC).", "PBEsol+U search for the lowest filling of the orbitals (24 atoms, 4 k-points, spin-polarised, light settings): 12 min on 4 vCPUs (AMD EPYC).", "HSE06 single point with band energies, with its SCF unconverged, 4 runs (24 atoms, 6 k-points, spin-polarised): from 5.4 min (bands at 7 k-points) to 5.8 min (bands at 15 k-points) on 32 vCPUs (AMD EPYC), summing to 22 min.", "Together these used 278 vCPU-hours."]}}